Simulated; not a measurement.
{"formula": "Nb2Zn3Ga3", "space_group": "Pmmm", "property": "orbital make-up of the electronic states", "method": {"name": "r²SCAN, with Löwdin's projections of the states", "program": "our DFT code", "known_error": "In our tests on 61 crystals, our DFT code and VASP agreed within 0.05 eV on a centre and 1 point on a share nine times in ten, but another choice of orbitals often changes a share by 10 to 60% of itself, and typically moves a centre by 0.1 eV, or by 0.3 for an early metal's d and 0.7 for a metal's p."}, "notes": ["Our DFT code projects the states on free atoms' orbitals, made orthogonal by Löwdin's method, and our own script averages over energy, so counts and shares are approximate.", "A shell's centre is the mean energy of the middle 80% of its filled states, over all its element's atoms, and its marks are the means around their 10% and 90% points. Its count includes its share of the bonds, so a formally empty shell has one too.", "In our tests against measurement (in arXiv:1505.05245 and arXiv:2007.11150), r²SCAN put the d states of Zn and Cd 1.6 to 3.2 eV too high.", "Energies are from the Fermi level, and states are counted down to −17 eV. A shell may have gaps between its marks, so its centre is a mean and needn't be a level. Weight in a distant band can pull a mark far out, and the centre too.", "Densities of states are of both spins, and are converged to about 5%, except beside narrow peaks and in dips. Those at the Fermi level are averaged over about 0.1 eV, so beside a steep edge they take in its tail.", "The rest of the states lies in shells that aren't named, such as most elements' outer s, or in no orbital, as between the atoms. Most metals' empty p shells aren't projected on, so their neighbours' counts and shares take in part of that weight."], "structure": {"cell": {"a": 3.873, "b": 3.928, "c": 7.949}, "sites": [["Nb", "2q", 0, 0, 0.2552], ["Zn", "1b", 0.5, 0, 0], ["Zn", "1e", 0, 0.5, 0], ["Zn", "1g", 0, 0.5, 0.5], ["Ga", "1d", 0.5, 0, 0.5], ["Ga", "2t", 0.5, 0.5, 0.2403]], "relaxed_in": "r²SCAN", "starting_structure": "a calculated one from the Alexandria database"}, "values": {"filled_shells": {"Nb 4d": {"electrons_per_atom": 4.9, "centre_eV": -2.88, "lower_mark_eV": -6.8, "upper_mark_eV": -0.9}, "Zn 3d": {"electrons_per_atom": 9.9, "centre_eV": -8.17, "lower_mark_eV": -8.6, "upper_mark_eV": -7.7}, "Ga 4s": {"electrons_per_atom": 1.1, "centre_eV": -7.71, "lower_mark_eV": -10.5, "upper_mark_eV": -4.1}, "Ga 4p": {"electrons_per_atom": 2.5, "centre_eV": -4.46, "lower_mark_eV": -8.9, "upper_mark_eV": -1.7}}, "states_at_the_fermi_level_per_eV_per_atom": 0.3, "mean_states_per_eV_per_atom_in_ranges_from_the_fermi_level": {"−1.5 to 0 eV": 0.23, "−0.3 to 0 eV": 0.23, "0 to 0.3 eV": 0.31, "0 to 1.5 eV": 0.64}, "shares_at_the_fermi_level_percent": {"Nb 4d": 64, "Ga 4p": 20, "Ga 4s": 4, "Zn 3d": 2, "the rest": 10}, "states_at_the_fermi_level_per_eV_per_atom_of_its_element": {"Nb 4d": 0.78, "Zn 3d": 0.014, "Ga 4s": 0.029, "Ga 4p": 0.16}}, "ground_state": {"method": "r²SCAN", "program": "our DFT code", "energy_above_hull_meV_per_atom": 31, "magnetic_order": "none"}, "notes_on_the_results": {"notes": ["Within 1.5 eV of the Fermi level the density of states, per eV and atom and averaged over about 0.1 eV, is highest (0.85) at +1.10 eV. Within 1.5 eV of the Fermi level it is lowest (0.17) at −0.35 eV."]}, "run_times": {"this_property": ["Our DFT code, r²SCAN single point with density of states (8 atoms, 405 k-points, 2,601-point k-mesh for the density of states): 22 s on 16 vCPUs (AMD EPYC)."]}}